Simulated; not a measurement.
{"subject": "Diffusion of one Ti adatom on Mo(110) under 3% of biaxial tension", "series": ["Adatoms on Mo(110) under 3% of biaxial tension, in which the adatom changes", "Ti adatoms on Mo(110), under strain, in which the biaxial strain changes"], "substrate": "The cell has Mo₆₄ and one adatom, in 11.22 × 11.22 Å at 109°, and is 22.2 Å high. It was cut from the bcc crystal (a = 3.143 Å in r²SCAN+rVV10), with close-packed rows along x, and its lowest 32 atoms are held. The clean slab was relaxed in each semilocal method, also from one random shake, which found nothing lower by over 0.02 eV. No other reconstruction was tried, whatever the real face does.", "method": {"r²SCAN+rVV10": "Plane-wave PAW in the DFT code, with a cutoff of 450 eV (the middle of a smooth one), 3 × 3 k-points centred on Γ, Gaussian smearing of 0.15 eV extrapolated to zero, and a dipole correction. Spin is collinear, with a free moment. Each site and saddle is converged to 0.03 eV/Å on DFT's own forces, and each saddle's DFT curvature along its path is negative or nearly zero, unless a doubt says otherwise. Forces had an SCF tolerance of 1e-6 eV an atom, which is looser than the default. Each energy had the default, and the program's search for lower electronic states.", "PBEsol": "Converged in the same way at its own lattice constant (-0.4%), with a cutoff of 420 eV. Its points began at r²SCAN+rVV10's, and it had no search of its own for other sites or paths.", "RPBE": "Converged in the same way at its own lattice constant (+1.0%), with a cutoff of 420 eV. Its points began at r²SCAN+rVV10's, and it had no search of its own for other sites or paths.", "search": "The learned potential PET-MAD-S v1.6.0 and then PET-OMat-S v1.0.0, corrected to this case's 11 r²SCAN+rVV10 points, proposed the structures. From 6 unlike places it found 1 site and traced 2 paths between sites, and 2 exchanges with one surface atom, of which DFT followed the lowest if it came within about 0.6 eV of the hops. Every energy here is DFT's, but which sites a saddle joins, and the stability of each point in other directions, rest on that corrected potential. An exchange that DFT didn't follow can still end far below the adatom's lowest site.", "left_out": "The energies have no zero-point or thermal part, and no spin–orbit coupling. The cell is neutral, and the surface has no defects but those named."}, "known_errors": ["No measurement on a strained, capped, alloyed or partly covered metal was compared. Against 87 measured barriers on flat faces, mostly of metals, r²SCAN+rVV10's median error is 26% (0.08 eV), more often too high than too low, which misses our mark of 20%. Between cases that share an adatom or a substrate and differ by over 0.1 eV, it has the right order in 169 of 186 pairs, with a mean error of 47% of the mean difference. The measurements have errors too, and those of different laboratories sometimes differ severalfold. On the 67 that all three have, the median errors are 25% in r²SCAN+rVV10, 26% in PBEsol and 19% in RPBE.", "Against 26 measured adsorption energies of metal atoms, nearly all on metals, r²SCAN+rVV10's median error is 26% (0.53 eV; always guessing the measured median gives 15%), and it binds too strongly in 21. That misses our mark of 10%.", "A harder search from other starts, begun on another potential, was made for 24 random cases of this sort. It changed none of 31 barriers by over 0.03 eV, and 2 more had a value in only one of the searches. Rearranged structures are only met by chance, and it met one over 0.1 eV below the usual search's lowest in 1 of those cases. In one its lowest site was 1.6 eV (20%) higher.", "In 15 random cases on flat metals, two more layers with a finer k-mesh and more vacuum changed barriers by a mean of 0.01 eV (2% of their mean size) and at most 0.03 eV, and adsorption energies by a mean of 0.04 eV (1% or less of their mean size) and at most 0.14 eV. In 1 case the larger cell gave no barrier. In one more the two cells' lowest sites were unlike structures, 2.8 eV apart.", "In 11 random cases on flat metals, a wider cell changed barriers by a mean of 0.01 eV (3% of their mean size) and at most 0.07 eV, and adsorption energies by a mean of 0.04 eV (1% of their mean size) and at most 0.11 eV. In one more the two cells' lowest sites were unlike structures, 1.1 eV apart."], "meanings": "An adsorption energy is from the clean slab and the free atom, and is negative where the atom binds. A barrier for hopping is the highest saddle on the lowest route that was found from the adatom's lowest site to a copy of it, less that site's energy. A structure counts as rearranged, and not as a site, if an atom of the slab has left its place, or if the adatom lies over 2 Å below where it would touch the slab from above (by covalent radii).", "energies_eV": {"barrier for hopping, in the easiest direction": {"r²SCAN+rVV10": 0.366, "PBEsol": 0.306, "RPBE": 0.318}, "adsorption energy": {"r²SCAN+rVV10": -4.855, "PBEsol": -5.658, "RPBE": -4.678}}, "agreement_between_methods": ["The barrier for hopping spans 0.060 eV among these 3 methods, or 18% of their mean size.", "The adsorption energy spans 0.980 eV among these 3 methods, or 19% of their mean size.", "They agree on the sign of each energy that more than one of them gives."], "rates_per_second": {"about": "At 25, 100, 250 and 400 °C, for crossing one copy of that saddle from the site that its barrier counts from, by transition-state theory with no tunnelling or recrossing. Every method takes r²SCAN+rVV10's prefactors, which treat the adatom alone, on a held slab, as a quantum harmonic oscillator. The prefactors haven't been checked against measurements, and an error of 0.1 eV in a barrier changes a rate 49-fold at 25 °C and 5.6-fold at 400 °C.", "hopping, in the easiest direction": {"prefactor": "2.9e12, 2.9e12, 2.9e12, 2.9e12 (from vibrations of 2.5, 3.8 and 7.0 THz at the site, and 3.5 and 6.6 THz across the saddle)", "r²SCAN+rVV10": "1.9e6, 3.3e7, 8.6e8, 5.2e9", "PBEsol": "2.0e7, 2.1e8, 3.3e9, 1.5e10", "RPBE": "1.2e7, 1.5e8, 2.5e9, 1.2e10", "fastest_over_slowest": "10, 6.5, 3.8, 2.8"}}, "routes_in_r²SCAN+rVV10": {"barrier for hopping, in the easiest direction": "Routes of this height span the whole plane. On the corrected potential one of them has 1 move, of 2.8 Å, and advances by (-0.9, 2.6) Å."}, "sites_and_saddles_in_r²SCAN+rVV10": {"lowest site": {"place": "a long bridge (the lattice's own site)", "nearest_neighbours_A": "2 Mo at 2.52, 2 Mo at 2.91", "height_over_the_clean_slab's_outermost_atom_A": 1.92, "most_displaced_atom_of_the_slab": "Mo, by 0.08 Å", "adatom's_Bader_charge_e": 0.72, "adatom's_Hirshfeld_moment_muB": 1.16, "cell's_moment_muB": 1.41, "change_in_the_work_function_eV": -0.58, "atoms_around_the_adatom_A": "Ti 0.00 0.00 0.00; Mo -0.94 -1.32 -1.93; Mo 0.94 1.32 -1.93; Mo -1.84 1.30 -1.85; Mo 1.84 -1.30 -1.85; Mo 0.00 0.00 -4.02"}, "saddle of the hop": {"energy_over_the_lowest_site_eV": 0.366, "place": "a short bridge", "nearest_neighbours_A": "2 Mo at 2.46", "height_over_the_clean_slab's_outermost_atom_A": 1.93, "most_displaced_atom_of_the_slab": "Mo, by 0.11 Å", "adatom's_Bader_charge_e": 0.74, "adatom's_Hirshfeld_moment_muB": 1.14, "cell's_moment_muB": 1.24, "change_in_the_work_function_eV": -0.56, "adatom's_rough_share_of_the_motion_along_the_path": 0.97, "atoms_around_the_adatom_A": "Ti 0.00 0.00 0.00; Mo 1.47 0.05 -1.96; Mo -1.49 -0.05 -1.96; Mo -0.44 -2.56 -1.86; Mo 0.43 2.56 -1.86; Mo 2.32 -2.61 -1.89; Mo -2.34 2.61 -1.89"}}, "clean_surface": {"work_function_eV": {"r²SCAN+rVV10": 4.62, "PBEsol": 4.6, "RPBE": 4.31}, "top_layer's_d_band_centre_from_the_Fermi_level_eV": {"r²SCAN+rVV10": {"Mo": -0.19}}}, "free_atom": {"moment_muB": {"r²SCAN+rVV10": 4.0, "PBEsol": 4.0, "RPBE": 3.7}, "note": "Each is that method's lowest state, while the real atom has 2 unpaired electrons (by ASE's table)."}, "run_times": ["r²SCAN+rVV10 relaxation of a bulk metal in the DFT code (1 atoms): 9 s on 8 vCPUs (AMD EPYC).", "r²SCAN+rVV10 relaxation of a clean slab (64 atoms): 474 s on 16 vCPUs (AMD EPYC).", "search for sites and paths on the learned potential PET-MAD-S v1.6.0 (65 atoms): 326 s on 8 vCPUs (Intel Xeon).", "r²SCAN+rVV10 single points that steer the search in the DFT code, 2 runs (65 atoms): 456 to 567 s each on 16 vCPUs (AMD EPYC 9755, Intel Xeon).", "search for sites and paths on the learned potential PET-OMat-S v1.0.0, corrected to the DFT points so far, 2 runs (65 atoms): 139 to 227 s each on 8 vCPUs (AMD EPYC).", "r²SCAN+rVV10 points that settle a minimum, and its search for lower states, in the DFT code (65 atoms): 575 s on 16 vCPUs (Intel Xeon).", "r²SCAN+rVV10 points that settle a saddle, and its search for lower states, in the DFT code (65 atoms): 867 s on 16 vCPUs (Intel Xeon).", "r²SCAN+rVV10 single point of a clean slab, with the search for lower states, in the DFT code (64 atoms): 495 s on 16 vCPUs (AMD EPYC).", "r²SCAN+rVV10 states of a free atom in the DFT code (1 atoms): 146 s on 8 vCPUs (AMD EPYC).", "r²SCAN+rVV10 single points for the adatom's vibrations in the DFT code, 2 runs (65 atoms): 1,169 to 2,492 s each on 16 vCPUs (Intel Xeon).", "PBEsol relaxation of a bulk metal in the DFT code (1 atoms): 7 s on 8 vCPUs (AMD EPYC).", "PBEsol relaxation of a clean slab, 2 runs (64 atoms): 24 to 215 s each on 16 vCPUs (AMD EPYC).", "PBEsol single point of a clean slab, with the search for lower states, in the DFT code (64 atoms): 201 s on 16 vCPUs (AMD EPYC).", "PBEsol states of a free atom in the DFT code (1 atoms): 24 s on 8 vCPUs (AMD EPYC).", "PBEsol points that settle a minimum, and its search for lower states, in the DFT code (65 atoms): 457 s on 16 vCPUs (Intel Xeon).", "PBEsol points that settle a saddle, and its search for lower states, in the DFT code (65 atoms): 559 s on 16 vCPUs (AMD EPYC).", "RPBE relaxation of a bulk metal in the DFT code (1 atoms): 7 s on 8 vCPUs (AMD EPYC).", "RPBE relaxation of a clean slab, 2 runs (64 atoms): 21 to 358 s each on 16 vCPUs (AMD EPYC).", "RPBE single point of a clean slab, with the search for lower states, in the DFT code (64 atoms): 297 s on 16 vCPUs (AMD EPYC).", "RPBE states of a free atom in the DFT code (1 atoms): 65 s on 8 vCPUs (AMD EPYC).", "RPBE points that settle a minimum, and its search for lower states, in the DFT code (65 atoms): 879 s on 16 vCPUs (Intel Xeon).", "RPBE points that settle a saddle, and its search for lower states, in the DFT code (65 atoms): 838 s on 16 vCPUs (Intel Xeon)."]}